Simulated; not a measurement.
{"step": "HCO* → CH* + O*", "face": "C54-TiSi₂(131)", "about": "Part of a network of reactions for the thermal atomic layer deposition of TiSi2 on itself. The slab was cut from the crystal at rev-vdW-DF2's lattice (a = 4.805, b = 8.267, c = 8.541 Å), and is 7.5 Å thick, with its lowest 50% of atoms held and Si and Ti outermost. In rev-vdW-DF2 its surface energy is 10% above that of the lowest face that was tried, (111), at chemical potentials midway between those of the film's equilibria with its two neighbouring solids. In rev-vdW-DF2's tests of this slab with Cl, CO and an adatom, a finer k-mesh than the energies' moved an energy of adsorption by up to 0.01 eV (0.8%), a wider cell (where the site was the same) by 0.008 eV (0.5%), and more held layers by 0.01 eV (0.7%), where the percentages are of those energies' mean size. By rev-vdW-DF2's static energies this ending would take up more Si even at the film's Si-poor limit, so a lone fragment here binds to a face that would probably be partly covered. The film is taken to be this form of the crystal, though it may grow in another, or be amorphous.", "method": "Plane-wave PAW DFT in our DFT code. rev-vdW-DF2 made the structures and vibrations, from starts that learned potentials proposed, and r²SCAN+rVV10, optB88-vdW and RPBE are single points on those structures. optB88-vdW is close kin to rev-vdW-DF2, so their agreement shows little, and RPBE has no dispersion, so it binds large fragments too weakly. A star marks what is adsorbed. Each fragment is alone in its cell on a clean face, where a film that grows is crowded and rough. Energies are electronic, with no zero-point energy unless they say so. The slab is Ti24Si48, with its lowest 36 atoms held, in a cell of 1.11 nm² by 22.5 Å, with a dipole correction. Its k-mesh is 2×2 shifted for structures and 3×3 shifted for energies, which are extrapolated from a Gaussian smearing of 0.2 eV. Each energy had a search for lower electronic states. rev-vdW-DF2's also tested for a magnet, and the other methods have spin only where it found one. Wavenumbers are with the slab held still, so by the reduced mass the stretch of a bond to one of its atoms is too low, by up to about half where that atom is much the lighter. Reactants and products are each at their lowest found, and apart, from runs that aren't among those timed here. Atoms count as bonded within 1.22 times the sum of their covalent radii plus 0.1 Å, and hollows of different stacking aren't told apart.", "search": "The learned potential PET-MAD began 18 scans and 40 guesses with the bonds half made, and refined the lowest, which it also tried at 24 other places. Another learned potential climbed from 32 copies of the lowest tops. DFT tried 4 of the lowest paths, and a lower one may exist. Moves between sites and conformers are taken to be faster than the step. One calculator jumped between all these structures, which is the likely cause of any warning on its trajectory's energy.", "known_errors": ["Against 15 barriers of small molecules on Ru, Rh, Ir and NiAl, derived from measurements (three are those of functionals that match molecular beams, one of them RPBE), the mean absolute error was 0.41 eV (46% of the mean size) in rev-vdW-DF2, 0.50 (55%) in r²SCAN+rVV10, 0.35 (39%) in optB88-vdW and 0.16 (18%) in RPBE. On average rev-vdW-DF2 put the 7 from the gas 0.56 eV (77%) too low, the 5 splittings on the surface 0.29 eV (31%) too low and the 3 recombinations 0.28 eV (22%) too high. In rev-vdW-DF2, 29 differences between them of over 0.2 eV (0.87 on average) were 58% off, and 86% had the right sign. So rev-vdW-DF2 missed our pass mark (0.2 eV and 25%, with differences under 50% off and 85% right in sign). RPBE met it. Trends between faces are barely tested. No measured case had a halogen, a precursor or a large ligand, or was on Mo or a silicide.", "A random 162 steps were searched again on PET-MAD alone, about three times as hard and from another seed. In rev-vdW-DF2 its top was over 0.1 eV lower (about 14% of a typical barrier) in 24, and that much higher in 11. Only 10 of the lower ones were converged saddles that lead to the products, and those were at most 0.5 eV lower.", "As a test of the program alone, VASP made r²SCAN+rVV10 single points on the same structures for 1099 steps of smaller fragments without spin. Its barriers differed from our DFT code's by a mean 0.004 eV (0.6% of their mean size), and by at most 0.03."], "outcome": "The top is a saddle that was converged on DFT's forces, with a negative curvature along its mode. DFT relaxations from its two sides gave the structures before and after it. Those could stop at 0.05 eV/Å, so either may be a shelf and no true minimum.", "top_above_the_reactants_eV": {"rev-vdW-DF2": 0.88, "r²SCAN+rVV10": 0.94, "optB88-vdW": 0.83, "RPBE": 1.0, "range": "0.17 eV, 19% of their mean size (0.11 eV without RPBE)"}, "reaction_energy_eV": {"rev-vdW-DF2": -1.51, "r²SCAN+rVV10": -1.76, "optB88-vdW": -1.64, "RPBE": -1.39, "range": "0.37 eV, 23% of their mean size (0.25 eV without RPBE)", "signs": "agree"}, "rates": {"about": "By transition-state theory, at kT/h over the highest in free energy of the top and the two sides, with no tunnelling, diffusion or count of equivalent paths. Where two fragments meet, a constant is per site, and is to be multiplied by both coverages. The adsorbate's atoms vibrate harmonically on a rigid slab, with imaginary modes and those under 50 cm⁻¹ raised to that, which understates the entropy of what is loosely bound.", "°C": [200, 300, 400], "forward": {"rev-vdW-DF2_zero_point_change_to_the_top_eV": -0.06, "rev-vdW-DF2_prefactor_over_the_top_at_300_°C_per_s": "9.0e+12", "log10_rate_constant_per_s": {"rev-vdW-DF2": [4.1, 5.7, 6.8], "r²SCAN+rVV10": [3.5, 5.2, 6.4], "optB88-vdW": [4.7, 6.2, 7.2], "RPBE": [2.8, 4.6, 5.9], "range": [1.9, 1.6, 1.3], "range_without_RPBE": [1.2, 1.0, 0.8]}}, "backward": {"rev-vdW-DF2_zero_point_change_to_the_top_eV": -0.04, "rev-vdW-DF2_prefactor_over_the_top_at_300_°C_per_s": "1.0e+13", "log10_rate_constant_per_s": {"rev-vdW-DF2": [-12.1, -7.6, -4.5], "r²SCAN+rVV10": [-15.3, -10.4, -6.8], "optB88-vdW": [-12.9, -8.3, -5.1], "RPBE": [-12.1, -7.7, -4.6], "range": [3.2, 2.8, 2.3], "range_without_RPBE": [3.2, 2.8, 2.3]}}}, "in_rev-vdW-DF2": {"apart": {"HCO*": "C to 1 Si and 2 Ti; H to 1 Ti; O to 1 Ti", "CH*": "C to 2 Si and 2 Ti", "O*": "O to 1 Si and 2 Ti"}, "along_the_path": {"before": {"eV_against_the_top_on_the_structures_mesh": -0.24, "parting_C1–O3_Å": 1.47, "bonded": "C to 2 Si and 1 Ti; O to 1 Si and 1 Ti"}, "top": {"eV_against_the_top_on_the_structures_mesh": 0.0, "parting_C1–O3_Å": 1.85, "bonded": "C to 1 Si and 1 Ti; O to 1 Si and 1 Ti"}, "after": {"eV_against_the_top_on_the_structures_mesh": -1.23, "parting_C1–O3_Å": 2.91, "bonded": "C to 2 Si and 1 Ti; O to 1 Si and 1 Ti"}}, "at_the_top": {"bonds_to_the_slab_Å": {"C1–Si(s)": [1.86], "C1–Ti(s)": [2.16], "O3–Si(s)": [1.76], "O3–Ti(s)": [2.03]}, "own_bonds_Å": {"C1–H2": 1.1}, "bader_charge_e": -2.15, "bader_charges_e": {"C1": -0.99, "H2": 0.07, "O3": -1.24}, "work_function_eV": {"clean": 4.38, "with_it": 4.43}, "d_band_centre_of_the_bonded_atoms_when_clean_eV": 0.95, "largest_move_of_a_slab_atom_Å": 0.21, "wavenumbers_cm-1": "483i 249 304 392 475 559 693 913 2986", "structure_Å": "C1 0.00 0.00 0.95; H2 0.04 -0.02 2.05; O3 -1.44 -1.16 0.84; Si(s) -0.68 1.46 0.01; Ti(s) 1.90 0.16 -0.08; Si(s) -2.40 -0.56 -0.51; Ti(s) -1.64 -2.96 -0.09"}}, "run_times": ["a search for a fragment's poses with the learned potential PET-MAD (75 atoms): 184 s on 16 vCPUs (Intel Xeon).", "a search for a step's saddles with the learned potential PET-MAD (75 atoms): 765 s on 16 vCPUs (AMD EPYC).", "rev-vdW-DF2 search for a saddle and its ends in our DFT code, with the learned potential PET-MAD choosing the steps, 2 runs (75 atoms): 482 to 637 s each on 16 vCPUs (AMD EPYC, Intel Xeon).", "rev-vdW-DF2 relaxation of a slab in our DFT code (72 atoms): 31 s on 16 vCPUs (AMD EPYC).", "rev-vdW-DF2 single point on a slab in our DFT code, with a search for lower electronic states, 3 runs (72 to 75 atoms): 17 to 671 s each on 16 vCPUs (AMD EPYC, Intel Xeon).", "r²SCAN+rVV10 single point on a slab in our DFT code, with a search for lower electronic states, 2 runs (72 to 75 atoms): 97 to 442 s each on 16 vCPUs (AMD EPYC, Intel Xeon).", "optB88-vdW single point on a slab in our DFT code, with a search for lower electronic states, 2 runs (72 to 75 atoms): 23 to 41 s each on 16 vCPUs (AMD EPYC).", "RPBE single point on a slab in our DFT code, with a search for lower electronic states, 2 runs (72 to 75 atoms): 36 to 38 s each on 16 vCPUs (Intel Xeon).", "searches for saddles and their ends with a learned potential, and not DFT (75 atoms): 12 s on one shared H100.", "rev-vdW-DF2 force constants of an adsorbate by finite differences in our DFT code (75 atoms): 238 s on 16 vCPUs (AMD EPYC)."]}